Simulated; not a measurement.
{"formula": "InP", "space_group": "F-43m", "property": "a dopant's or impurity's charge states, levels and formation energy", "of": {"defect": "interstitial Au"}, "series": ["Guests between the atoms in InP (F-43m)", "Au between the atoms in different crystals"], "results": {"r²SCAN+rVV10": {"method": {"name": "r²SCAN+rVV10 supercell at one k-point, searched from several starting structures in PBEsol, corrected for its size, and set against HSE06's band edges, with the energies of the states that are stable or nearly so from a larger supercell of 128 atoms at four k-points", "program": "VASP 6.6.1 for the supercells and the alignment of the band edges, and our DFT code for the host's permittivities, gap in HSE06 and competing phases, with our own scripts for the search, the relaxations and the size correction", "known_error": "As it's run here, against 10 measured levels of interstitials (all in Si or Ge), this method was 0.08 eV off on average, or 7% of the gap (18% at worst), where guessing mid-gap is 27% off. Any that it didn't find in the gap (2) count as at its edge. That passed our mark. As it's run here, against 33 measured levels of 4d and 5d metals on a site (21 in Si or Ge), this method was 0.18 eV off on average, or 14% of the gap (35% at worst), and mostly too high, where guessing mid-gap is 26% off. Any that it didn't find in the gap (5) count as at its edge. That passed our mark. The tests of the method as it's run here weren't blind: the calculation, and our rules for which values count, were refined after results on those cases had been seen, though nothing was fitted to them. Formation energies were checked only for 8 interstitial 3d metals in Si, and were 0.43 eV (16%) from measured ones on average, and mostly too low.", "formation_energies": "They are VASP's, all shifted by under 0.01 eV, which is our DFT code's difference from it on single points at a charge of +1, each with its own elements. That is because VASP's PAW files here are lighter."}, "values": {"host_band_gap_in_HSE06_eV": 1.42, "stable_charges": [1, 0], "transition_levels": [{"charges": "+1/0", "rests_on": "a hydrogen-like model with r²SCAN's band mass", "above_valence_band_eV": 1.41, "below_conduction_band_eV": 0.01, "kind": "shallow donor"}], "formation_energy_with_fermi_level_at_valence_band_top_eV": {"+1": 1.1, "0": 2.51, "-1": 4.12}, "formation_energy_with_fermi_level_in_mid_gap_eV": 1.81, "growth_for_these_energies": {"favours_the_defect": "most", "chemical_potentials_from_elements_at_0_K_eV": {"Au": -0.04}, "in_equilibrium_with": ["solid Au₂P₃ from the Materials Project", "solid AuIn from OQMD"]}}, "bader_charges": {"method": "Bader's partition of r²SCAN+rVV10's density in our DFT code, on VASP's structures and spins, in units of e. They are usually much smaller than formal charges.", "by_the_cell's_charge": {"+1": {"guest": -0.27, "nearest_neighbours": [{"element": "In", "count": 3, "mean_charge": 0.99, "in_the_perfect_crystal": 0.97}, {"element": "P", "count": 3, "mean_charge": -0.86, "in_the_perfect_crystal": -0.97}]}}}, "second_code": {"method": "Our DFT code repeated the stable states in r²SCAN+rVV10 as single points on VASP's structures and spins, with its own PAW files and its own energies of the elements. It then searched each for a lower electronic state, with the spin free and the atoms held. The structures, the band edges, any change in a larger supercell and any hydrogen-like estimate are taken from the first calculation, so those aren't checked.", "formation_energy_from_the_elements_in_mid_gap": {"VASP_eV": 1.77, "dft_eV": 1.77, "difference_as_percent": 0.0}, "search_by_charge": {"+1": "It found no state more than 0.05 eV lower."}}}, "HSE06": {"method": {"name": "HSE06 supercell at one k-point, with the atoms relaxed from where r²SCAN+rVV10 left them after a search in PBEsol, and corrected for its size, with r²SCAN+rVV10's changes of energy in a larger supercell of 128 atoms at four k-points", "program": "Our DFT code, after the semilocal runs in VASP 6.6.1, with our own scripts for the search, the relaxations and the size correction", "known_error": "As it's run here, against 9 measured levels of interstitials (all in Si or Ge), this method was 0.13 eV off on average, or 12% of the gap (28% at worst), where guessing mid-gap is 26% off. Any that it didn't find in the gap (2) count as at its edge. That missed our pass mark, since it lacked over a fifth of the levels. It gave no value for 1 more. As it's run here, against 33 measured levels of 4d and 5d metals on a site (21 in Si or Ge), this method was 0.12 eV off on average, or 10% of the gap (32% at worst), and mostly too high, where guessing mid-gap is 26% off. Any that it didn't find in the gap (6) count as at its edge. That passed our mark. The tests of the method as it's run here weren't blind: the calculation, and our rules for which values count, were refined after results on those cases had been seen, though nothing was fitted to them."}, "values": {"host_band_gap_eV": 1.42, "stable_charges": [1, 0], "transition_levels": [{"charges": "+1/0", "rests_on": "a hydrogen-like model with r²SCAN's band mass", "above_valence_band_eV": 1.42, "below_conduction_band_eV": 0.0, "kind": "shallow donor"}]}}, "DD-RSH-CAM": {"method": {"name": "DD-RSH-CAM supercell at one k-point, with the atoms relaxed from where r²SCAN+rVV10 left them after a search in PBEsol, and corrected for its size, with r²SCAN+rVV10's changes of energy in a larger supercell of 128 atoms at four k-points", "program": "Our DFT code, after the semilocal runs in VASP 6.6.1, with our own scripts for the search, the relaxations and the size correction", "known_error": "As it's run here, against 9 measured levels of interstitials (all in Si or Ge), this method was 0.23 eV off on average, or 20% of the gap (54% at worst), and mostly too high, where guessing mid-gap is 26% off. Any that it didn't find in the gap (2) count as at its edge. That missed our pass mark, since it lacked over a fifth of the levels. It gave no value for 1 more. As it's run here, against 31 measured levels of 4d and 5d metals on a site (21 in Si or Ge), this method was 0.17 eV off on average, or 13% of the gap (32% at worst), and mostly too high, where guessing mid-gap is 25% off. Any that it didn't find in the gap (6) count as at its edge. That passed our mark. It gave no value for 2 more. The tests of the method as it's run here weren't blind: the calculation, and our rules for which values count, were refined after results on those cases had been seen, though nothing was fitted to them."}, "values": {"host_band_gap_eV": 1.45, "stable_charges": [1, 0], "transition_levels": [{"charges": "+1/0", "rests_on": "a hydrogen-like model with r²SCAN's band mass", "above_valence_band_eV": 1.45, "below_conduction_band_eV": 0.0, "kind": "shallow donor"}]}}}, "agreement": "The functionals r²SCAN+rVV10, HSE06 and DD-RSH-CAM agree that this defect can turn positive (a donor level), and that it is stable at a charge of +1 and 0. A level counts here however deep it is, and needn't dope the crystal. The one level that can be compared is (+1/0): r²SCAN+rVV10, HSE06 and DD-RSH-CAM make it shallow by the same hydrogen-like model, and differ by 1% of the gap. These results aren't independent: the hybrids start from r²SCAN+rVV10's structures and spins, or from each other's, and try no other charge, and r²SCAN+rVV10 takes HSE06's band edges.", "formation_energy_from_the_elements_in_mid_gap": {"about": "The guest comes from its element at 0 K, and any atom that it replaces returns to its own, so no compound limits their chemical potentials. The Fermi level is in the middle of HSE06's gap, and each method has its own lowest charge there. The elements have r²SCAN's structures and magnetic orders in each method, but for weak moments and moves worth under 0.05 eV, and any change that r²SCAN found in a larger supercell is added in each. Unless it's noted otherwise, the r²SCAN and rev-vdW-DF2 values are VASP's, shifted by our DFT code's difference from it on single points in r²SCAN. The HSE06 value comes from the same code and supercells as its levels, with no dispersion forces. The rev-vdW-DF2 value comes from single points in VASP on r²SCAN's structures and spins, at each charge within 0.5 eV of the lowest in r²SCAN. HSE06's and rev-vdW-DF2's formation energies haven't been checked against measurements.", "r²SCAN+rVV10": {"program": "VASP, shifted towards our DFT code", "charge": 1, "energy_eV": 1.77}, "HSE06": {"program": "our DFT code", "charge": 1, "energy_eV": 1.77, "by_charge_with_fermi_level_at_valence_band_top_eV": {"+1": 1.06}}, "rev-vdW-DF2": {"program": "VASP, shifted towards our DFT code", "charge": 1, "energy_eV": 1.82}, "agreement": {"on_the_sign": "they agree", "spread_eV": 0.05, "spread_as_percent_of_the_mean_size": 3}}, "explaining_quantities": {"about": "These are for the first supercell, and the charges that came out stable, except those whose energy is only an estimate. Each functional relaxes from the last one's structure, and stops once it's predicted to gain under 8 meV more (16 in r²SCAN, after its first step), so distances may be a few hundredths of an Å off its own minimum, or still the last one's. One k-point can split bonds that should be equal, by as much as 6% for a soft centre in a narrow gap, and so a splitting of that size doesn't show a real distortion. A guest's move off its site may be false too. Orbitals are Kohn–Sham ones at the supercell's one k-point, which misses the band edges, and count from that functional's own valence-band top with no correction for the cell's charge, so they aren't transition levels. The nearest atoms needn't all be bonded.", "host_band_edges_on_r²SCAN+rVV10's_structure_with_the_mean_potentials_aligned": {"r²SCAN+rVV10": {"valence_band_top_eV": 0.0, "conduction_band_bottom_eV": 1.06}, "HSE06": {"valence_band_top_eV": -0.24, "conduction_band_bottom_eV": 1.18}}, "host_static_permittivity_in_r²SCAN_principal_values": [12.5, 12.5, 12.5], "r²SCAN+rVV10": {"moments_and_shares": "within VASP's atomic spheres", "by_charge": {"+1": {"nearest_atoms_Å": {"P": [2.49, 2.49, 2.5], "In": [2.73, 2.75, 2.76]}, "largest_move_of_a_host_atom_Å": 0.23, "the_cell's_moment_μB": 0, "highest_filled_orbital": {"eV": -0.06, "percent_on_the_guest": 5}, "lowest_empty_orbital": {"eV": 1.89, "percent_on_the_guest": 19}}}}, "HSE06": {"moments_and_shares": "Hirshfeld's and Voronoi's, in our DFT code", "by_charge": {"+1": {"no_atom_moved_in_this_functional": true, "nearest_atoms_Å": {"P": [2.49, 2.49, 2.5], "In": [2.73, 2.75, 2.76]}, "largest_move_of_a_host_atom_Å": 0.23, "the_cell's_moment_μB": 0, "highest_filled_orbital": {"eV": -0.11, "percent_on_the_guest": 3}, "lowest_empty_orbital": {"eV": 2.37, "percent_on_the_guest": 13}}}}, "DD-RSH-CAM": {"moments_and_shares": "Hirshfeld's and Voronoi's, in our DFT code", "by_charge": {"+1": {"no_atom_moved_in_this_functional": true, "nearest_atoms_Å": {"P": [2.49, 2.49, 2.5], "In": [2.73, 2.75, 2.76]}, "largest_move_of_a_host_atom_Å": 0.23, "the_cell's_moment_μB": 0, "highest_filled_orbital": {"eV": -0.12, "percent_on_the_guest": 2}, "lowest_empty_orbital": {"eV": 2.5, "percent_on_the_guest": 12}}}}}, "structure": {"host": {"relaxed_in": "r²SCAN+rVV10", "relaxed_by": "our DFT code", "cell": {"a": 5.886}, "sites": [["In", "4a", 0, 0, 0], ["P", "4c", 0.25, 0.25, 0.25]], "starting_structure": "a measured one from the Crystallography Open Database"}, "defect_in_r²SCAN+rVV10": {"supercell_vectors_Å": [[-8.829, 0.0, 8.829], [0.0, 8.829, 8.829], [-8.829, 8.829, 0.0]], "the_16_nearest_atoms_from_the_guest_by_charge_Å": {"+1": [["P", 0.98, -0.96, 2.08], ["P", 0.96, 2.08, -0.98], ["P", -2.09, -0.95, -0.98], ["In", -0.6, -2.59, 0.59], ["In", 2.61, 0.62, 0.59], ["In", -0.6, 0.62, -2.62], ["P", -1.97, 1.98, 1.97], ["In", -0.52, 0.54, 3.51], ["In", -3.52, 0.54, 0.52], ["In", -0.53, 3.52, 0.52], ["In", 2.33, -2.32, -2.34], ["P", 0.92, -3.9, -0.92], ["P", 3.91, -0.92, -0.92], ["P", 0.92, -0.92, -3.91], ["P", -2.09, -3.89, 2.09], ["P", 3.9, 2.11, 2.1]]}}}, "notes": {"on all the methods": ["Charges from +3 to −1 were calculated, in a supercell of 54 atoms whose images lie 12.5 Å apart. There, at one mean-value k-point, away from Γ, VASP relaxed 42 defect structures with PBEsol, and then, with r²SCAN+rVV10, the best at each charge that the defect held. A relaxation stops, often at its first step in the second functional, once it is predicted to gain under 4 meV more in the first or 8 meV in the second (16 after its first step), and that gain is counted. One that runs out of steps may have up to 50 meV left. The size correction (after Kumagai and Oba) uses a static permittivity of 12.5. Of the structures in PBEsol, 24 began from random places, at charges of +1 and 0. Where PBEsol left other forms near the best there, the lowest few were relaxed in r²SCAN+rVV10 too. Last, three in PBEsol began from the best structure of a nearby charge. That stage, with its finds carried to nearby charges, lowered the first supercell's own state by 0.14 eV at 0 and 0.47 eV at −1. Since the first supercell's size can decide between close structures, two more of them, at a charge of +1, were relaxed in r²SCAN+rVV10 in a larger one too. No clearly lower state came of that.", "At a charge of +1, it has 3 P at 2.49 Å and 3 In at 2.73 to 2.76 Å.", "Only its likeliest places and some random ones were calculated, so a lower one may have been missed.", "A guest that takes a host atom's site, and leaves that atom between the others, can count as this defect too, but the search often misses such forms. The values aren't compared with those of the two as separate defects, which may cost less.", "Only the nearest neighbours are listed, so longer bonds may be left out.", "Every value leaves out spin–orbit coupling, which in r²SCAN+rVV10 narrows the host's gap by 0.03 eV (3%). It is strong in the 5d shell of Au, so any level or spin that involves that shell is less sure.", "The host was relaxed with its symmetry kept. On a coarser k-mesh that both codes took, VASP's gap with the supercell's PAW files differs from our DFT code's in HSE06 by −0.004 eV (−0.2%), and in DD-RSH-CAM by −0.016 eV (−1.1%).", "DD-RSH-CAM's share of exact exchange comes from the electronic permittivity in r²SCAN, and wasn't made self-consistent. Fitted to the screening in the random-phase approximation on r²SCAN's bands, its inverse range is 1.20 Å⁻¹.", "The search can still miss a lower structure. In 91 settled defects of a random sample, twelve further random starting structures at each charge that they held lowered the least energy at some Fermi level by over 0.1 eV in 11, in r²SCAN's first supercell. The median of those falls was 0.4 eV (17% of the gap), and the largest 1.9 eV. Counting unstable charges too, 27 of 424 states fell by over 0.1 eV. This record's values include no such further random structures.", "At a charge of 0 and −1, the stage with random starts replaced the search's earlier state, for a gain of under 0.5 eV. That earlier state didn't go on to any larger supercell or hybrid, where it could be the lower. ", "To scale any error here, 0.1 eV is 7.1% of this crystal's gap in HSE06. The tests and other runs of ours that the methods' notes cite mostly used earlier builds of the programs."], "on r²SCAN+rVV10": ["Aligned by the mean electrostatic potential, HSE06's valence-band top lies 0.24 eV below r²SCAN+rVV10's, and its conduction-band bottom 0.12 eV above r²SCAN+rVV10's, whose gap is 1.06 eV with the supercell's settings. Unless it is said below, a deep level stays put while those edges move, so its depth changes by that edge's shift.", "With r²SCAN+rVV10, VASP also relaxed the states that are stable or nearly so in a larger supercell, of 128 atoms whose images lie 16.6 Å apart, and corrected them likewise. That changed their energies by +0.09 eV at +1, 0.00 eV at 0 and −0.03 eV at −1. In that cell they and the perfect crystal were last relaxed with four k-points in place of one, which by itself changed their energies by up to 0.06 eV. The results include those changes, while the structures are the first cell's. Any other charge takes the change of the nearest one that was repeated. Counting from the valence-band top, the first cell alone gave (+1/0) shallow, under 0.01 eV from the conduction-band bottom by a hydrogen-like model.", "The level (+1/0) is shallow: no deeper state of its electron was found by a search that began in PBEsol, and a hydrogen-like model with a calculated band mass of 0.097 free-electron masses binds it by under 0.01 eV. No negative state was found to be stable in the gap (though the crossing (+1/−1) lies only 0.10 eV inside the conduction band).", "At a charge of −1 it or the atoms near it can rearrange, but the best such structure that was found misses being stable by 0.20 eV where it comes nearest: it has 2 P at 2.31 to 2.35 Å and 1 In at 2.67 Å, and one In atom has moved 1.6 Å away from it.", "From its element at 0 K, whatever else that would form, it costs 0.04 eV less.", "Where Au has a partly filled d or f shell, its levels are less sure, since r²SCAN misplaces such a shell.", "The chemical potentials rest on energies at 0 K in r²SCAN+rVV10, by our DFT code, of the elements, the host and any competing phases, each relaxed within its symmetry and searched for lower magnetic states in small cells. Those phases were picked from lists of known and predicted crystals by earlier calculations and learned potentials' estimates, so one may have been missed. Unmeasured cells that seem to be only the host with a little of the guest weren't counted.", "The potentials depend on a compound of which our lists have no measured structure. If it isn't really so stable, the defect would usually cost less."], "on HSE06": ["Our DFT code then relaxed the perfect cell and four of the defect's structures in HSE06, on the same lattice but without dispersion forces. The perfect cell's atoms hardly moved. The valence-band top is the perfect cell's highest level, moved by HSE06's step from its k-point to the true top, and the gap of 1.4 eV is HSE06's by our DFT code.", "At each structure's end our DFT code searched for a lower electronic state, with the net spin free. The atoms were held in that search, so it can miss a state that is lower only once they have moved. For the states that count it found none more than 0.03 eV lower.", "With r²SCAN+rVV10, VASP also relaxed the states that are stable or nearly so in a larger supercell, of 128 atoms whose images lie 16.6 Å apart, and corrected them likewise. That changed their energies by +0.09 eV at +1, 0.00 eV at 0 and −0.03 eV at −1. In that cell they and the perfect crystal were last relaxed with four k-points in place of one, which by itself changed their energies by up to 0.06 eV. HSE06 wasn't run in that cell, and its energies at those charges are given the same changes. Any other charge takes the change of the nearest one that was repeated.", "As the Fermi level rises through the gap, the defect's charge goes from +1 to 0. (+1/0) is shallow: no deeper state of its electron was found, and a hydrogen-like model with a calculated band mass of 0.097 free-electron masses binds it by under 0.01 eV. No negative state was found to be stable in the gap (though the crossing (+1/−1) lies only 0.18 eV inside the conduction band).", "Counting from the valence-band top, the study from r²SCAN+rVV10's energies, in the same gap, has (+1/0) shallow, under 0.01 eV from the conduction-band bottom by a hydrogen-like model.", "At a charge of −1 it can rearrange, but the best such structure that was found misses being stable by 0.36 eV where it comes nearest: it has 2 P at 2.31 to 2.35 Å and 1 In at 2.68 Å, and one In atom has moved 1.6 Å away from it.", "The defect's own relaxation in HSE06 gained 0.00 eV at +1, 0.01 eV at 0 and 0.01 eV at −1.", "Where Au has a partly filled d or f shell, its levels are less sure, since its starting structures and spins come from semilocal functionals, and a hybrid too can misplace such a shell.", "A shallow level's depth isn't the hybrid's own, since the model takes the mass and permittivity that the study in r²SCAN used."], "on DD-RSH-CAM": ["Our DFT code then relaxed the perfect cell and four of the defect's structures in DD-RSH-CAM, on the same lattice but without dispersion forces. The perfect cell's atoms hardly moved. The valence-band top is the perfect cell's highest level, moved by DD-RSH-CAM's step from its k-point to the true top, and the gap of 1.5 eV is DD-RSH-CAM's by our DFT code. DD-RSH-CAM's share of exact exchange falls from 100% at short range to 10% at long range, which is the inverse of the crystal's electronic permittivity, and is half way between at 0.4 Å.", "At each structure's end our DFT code searched for a lower electronic state, with the net spin free. The atoms were held in that search, so it can miss a state that is lower only once they have moved. For the states that count it found none more than 0.03 eV lower.", "With r²SCAN+rVV10, VASP also relaxed the states that are stable or nearly so in a larger supercell, of 128 atoms whose images lie 16.6 Å apart, and corrected them likewise. That changed their energies by +0.09 eV at +1, 0.00 eV at 0 and −0.03 eV at −1. In that cell they and the perfect crystal were last relaxed with four k-points in place of one, which by itself changed their energies by up to 0.06 eV. DD-RSH-CAM wasn't run in that cell, and its energies at those charges are given the same changes. Any other charge takes the change of the nearest one that was repeated.", "As the Fermi level rises through the gap, the defect's charge goes from +1 to 0. (+1/0) is shallow: no deeper state of its electron was found, and a hydrogen-like model with a calculated band mass of 0.097 free-electron masses binds it by under 0.01 eV. No negative state was found to be stable in the gap (though the crossing (+1/−1) lies only 0.22 eV inside the conduction band).", "Counting from the valence-band top, the study from r²SCAN+rVV10's energies, in HSE06's gap of 1.4 eV, has (+1/0) shallow, under 0.01 eV from the conduction-band bottom by a hydrogen-like model.", "At a charge of −1 it can rearrange, but the best such structure that was found misses being stable by 0.45 eV where it comes nearest: it has 2 P at 2.31 to 2.35 Å and 1 In at 2.68 Å, and one In atom has moved 1.6 Å away from it.", "The defect's own relaxation in DD-RSH-CAM gained 0.00 eV at +1, 0.01 eV at 0 and 0.01 eV at −1.", "Where Au has a partly filled d or f shell, its levels are less sure, since its starting structures and spins come from semilocal functionals, and a hybrid too can misplace such a shell.", "A shallow level's depth isn't the hybrid's own, since the model takes the mass and permittivity that the study in r²SCAN used."]}, "run_times": ["HSE06 single point, with a search for lower states, in our DFT code (54 atoms): 14 s on one H200.", "HSE06 relaxation, with a search for lower states, in our DFT code, 5 runs (54 to 55 atoms): 12 to 20 s each on one H200.", "HSE06 band edges of the host in our DFT code (2 atoms): 4 s on 16 vCPUs (AMD EPYC).", "DD-RSH-CAM single point, with a search for lower states, in our DFT code (54 atoms): 26 s on one H200.", "DD-RSH-CAM relaxation, with a search for lower states, in our DFT code, 5 runs (54 to 55 atoms): 10 to 24 s each on one H200.", "DD-RSH-CAM band edges of the host in our DFT code (2 atoms): 5 s on 16 vCPUs (AMD EPYC).", "HSE06 single point of a reference in our DFT code (1 atoms): 9 s on 8 vCPUs (AMD EPYC).", "r²SCAN+rVV10 single point, with a search for lower states, in our DFT code, 2 runs (54 to 55 atoms): 35 to 79 s each on 8 vCPUs (AMD EPYC).", "r²SCAN+rVV10 single point of a reference in our DFT code (1 atoms): 5 s on 8 vCPUs (AMD EPYC)."]}